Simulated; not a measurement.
{"film": "hydrogenated amorphous silicon carbonitride (SiCN:H) with 39% H", "guest": "V", "charge": "0", "method": "Plane-wave PAW DFT in our DFT code, at Γ, in fixed periodic cells with one added atom of the guest. Many starts were proposed by a learned potential, and r²SCAN found every structure here, with a cutoff of 330 eV, coarse grids and a held total spin. Energies are single points at those structures, with a free spin and the program's search for lower electronic states, in r²SCAN, r²SCAN+rVV10 and PBEsol at 570 eV, and in HSE06 and DD-PBE0 at 510 eV. (The cutoffs are smooth, and the program's warnings quote their upper ends, 10% higher.) Another method may prefer another site, spin or path than r²SCAN's. DD-PBE0 is PBE0 with 1/ε∞ of exact exchange, here 0.3. A full shell with a wide gap was tested for a magnetic state only in r²SCAN. There is no spin–orbit coupling, and no thermal or zero-point term. A cell's highest filled and lowest empty Kohn–Sham levels are given where they lie at the guest, shifted for its images, which can put them outside the gap.", "cells": "The film is modelled by 5 periodic cells, with no surface, which were chosen from 12 for a low energy and a wide gap. Each was built from chosen groups, with no dangling bond, by Wooten, Winer and Weaire's bond switching on our own rough springs, at a chosen 1.9 g/cm³, so its chemistry is assumed, and a deposited film has more defects. The learned potential PET-MAD-S 1.6 then relaxed each, with or without a brief anneal, and kept whichever of 50 or more local disturbances lowered it, and r²SCAN+rVV10 relaxed it to zero stress. This record uses 4 of them.", "check_against_measurements": "This film and charge haven't been checked. In the method's main check, which it missed, singly charged ions' barriers in SiO₂ and As₂Se₃ were about a quarter too low. Six looser comparisons were from 56% too low to 31% too high, and four disputed or doubtful measurements were missed by factors of 2 to 9.", "known_errors": "Cells' barriers scatter by a median 21% of their mean. A missed chain leaves a barrier too high, and a missed site too low. Searched twice as hard from another seed, 11 barriers under 2.8 eV moved by a mean of 7% (37% at worst). Higher ones are usually too high: 11 moved by a mean of 12% (39% at worst), mostly downwards. The RPA, at r²SCAN's structures, differed from 113 full shells' barriers by a mean of 4%, and VASP's r²SCAN from 14 barriers by 1%. In cells four times as large, 9 barriers at charge +1 moved by a mean of 1.4%, and 3 other saddles weren't found again. Real films have rarer and deeper traps, and other defects, than a few small cells do.", "film_alone": {"atoms_in_a_cell": {"Si": 36, "N": 22, "C": 28, "H": 54}, "density_g_per_cm3": 1.89, "r²SCAN_permittivity_at_Γ_as_a_median_of_three_cells": {"static": 4.92, "optical": 3.31}, "gap_at_Γ_eV": {"r²SCAN": 4.04, "r²SCAN+rVV10": 3.95, "PBEsol": 3.52, "HSE06": 4.76, "DD-PBE0": 5.89}}, "definitions": "A cell's barrier is the highest top on the lowest chain of hops found that takes the guest from its lowest site to a site at least 10 Å away, and counts from the lowest site. The search, in r²SCAN, pulled the guest from the low sites in many directions, ran elastic bands between some of them, converged the saddles that mattered, and relaxed to both sides of each. The other methods were run only at the first site and r²SCAN's one or two highest tops, so they can miss their own highest. It's that atom's own barrier, with no field and no other defect. The charge is the whole cell's, and the barrier has no correction for its images. The film's strain energy is that of its atoms as they stand, with the guest taken away, over the untouched film. Its lasting change compares the last site with the first, each emptied and relaxed. Two of the film's atoms count as bonded up to 0.33 Å over their covalent radii's sum, unless both are Si, Ge, B or P and they share two or more N, O or C neighbours. A bond is listed as broken or made only if their distance also changes by over 0.5 Å, and a metal's contacts with metals, Si or Ge aren't listed.", "this_charge's_mean_energy_over_the_stablest_at_mid-gap_eV": {"r²SCAN": 0.0, "HSE06": 0.0}, "mean_barrier_eV": {"r²SCAN": 3.04, "r²SCAN+rVV10": 3.03, "PBEsol": 2.83, "HSE06": 3.06, "DD-PBE0": 3.11}, "methods_spread_percent_of_r²SCAN's": 9, "methods_agree_on_the_cells'_order": false, "rates": {"about": "log₁₀ of the rate a second of such a move, from each method's mean barrier, with an assumed prefactor of 10¹³ a second, no field, and the film and the charge unchanged. An error of 0.2 eV is 1.5 powers of ten at 400 °C.", "100 °C": {"r²SCAN": -28.1, "r²SCAN+rVV10": -27.9, "PBEsol": -25.2, "HSE06": -28.3, "DD-PBE0": -29.0, "r²SCAN's_slowest_and_fastest_cells": [-36.8, -22.1]}, "400 °C": {"r²SCAN": -9.8, "r²SCAN+rVV10": -9.7, "PBEsol": -8.2, "HSE06": -9.9, "DD-PBE0": -10.3, "r²SCAN's_slowest_and_fastest_cells": [-14.6, -6.4]}}, "by_cell": {"cell 1": {"search": "9 paths that a learned potential proposed, 347 pulls (43 of them drawing together atoms of the film that had lost a bond) and 19 bands met 249 sites and 54 converged saddles, in 24,510 force calls, of which the last 7,388 gained little or nothing.", "barrier_eV": {"r²SCAN": 3.18, "r²SCAN+rVV10": 3.18, "PBEsol": 2.94, "HSE06": 3.11, "DD-PBE0": 3.15}, "r²SCAN": {"lowest_site": {"film's_bonds_changed": {"broken": {"Si–N": 1, "Si–H": 1, "N–H": 1}, "made": {"Si–H": 2}}, "neighbours_Å": "N 1.94, N 1.97, N 2.19", "guest's_Bader_charge_e": 1.32, "cell's_moment_μB": 3.0, "guest's_Hirshfeld_moment_μB": 2.65, "highest_filled_level": {"over_the_film's_valence_edge_eV": 1.55, "share_on_the_guest": 0.73}, "lowest_empty_level": {"over_the_film's_valence_edge_eV": 3.34, "share_on_the_guest": 0.64}, "film's_strain_energy_eV": 5.49, "atoms_within_3.6_Å_of_the_guest_xyz": "N 0.31 0.52 -1.85; N 1.58 -1.02 0.59; N -1.53 -1.56 0.17; H -2.07 -1.44 1.03; Si 1.99 -2.06 -0.70; H -1.97 0.22 2.20; Si -0.64 -0.26 -3.08; Si 1.53 -1.85 2.08; Si -0.65 -3.13 0.37; Si -2.63 -1.61 -1.23; H -1.90 2.72 -0.19; Si 1.47 1.63 -2.51; H 0.21 2.85 1.77; N -1.47 -1.72 -2.52; H 2.49 -1.35 -1.90; H 1.18 -0.87 3.13; C 0.58 -3.28 -1.05; H -2.41 1.15 -2.39"}, "highest_top": {"distance_from_the_lowest_site_Å": 7.5, "film's_bonds_changed_since_then": {"broken": {"Si–H": 2}, "made": {"Si–N": 1, "Si–H": 1}}, "neighbours_Å": "H 1.73, H 1.92, N 2.18, N 2.22", "guest's_Bader_charge_e": 1.29, "cell's_moment_μB": 3.0, "guest's_Hirshfeld_moment_μB": 2.69, "highest_filled_level": {"over_the_film's_valence_edge_eV": 0.57, "share_on_the_guest": 0.66}, "lowest_empty_level": {"over_the_film's_valence_edge_eV": 1.89, "share_on_the_guest": 0.74}, "film's_strain_energy_eV": 6.4, "atoms_within_3.6_Å_of_the_guest_xyz": "H 0.16 1.45 -0.93; H -0.67 -1.42 -1.12; N 1.31 -0.50 1.67; N -1.02 -1.40 1.39; H -0.31 -2.16 1.40; H -0.61 -0.30 -2.55; C -1.11 -1.17 -2.11; H -0.85 1.75 1.90; Si -0.25 -0.54 2.70; H 1.88 -0.98 -2.03; H -2.69 0.81 -1.23; H 1.66 2.09 1.52; Si 2.48 0.87 1.63; C -0.82 1.21 2.85; H 1.53 -2.53 -1.36; Si -2.88 -0.61 -1.61; Si -2.31 -2.40 0.78; Si 2.22 -2.08 1.68"}, "hops": [{"top_eV": 1.8, "neighbours_at_the_top_Å": "N 1.92, N 2.14, N 2.18", "next_site_eV": 0.3, "neighbours_there_Å": "H 1.75, N 2.11, N 2.16, N 2.22", "guest_moves_Å": 0.4, "film's_largest_move_Å": 4.8, "lesser_sites_passed": 1}, {"top_eV": 1.6, "top_is": "the highest point of a pull or a band, as no saddle converged", "neighbours_at_the_top_Å": "H 1.67, N 2.04, H 2.12", "next_site_eV": 0.62, "neighbours_there_Å": "H 1.71, N 2.00, N 2.24, H 2.36", "guest_moves_Å": 1.1, "film's_largest_move_Å": 1.3, "lesser_sites_passed": 3}, {"top_eV": 1.57, "neighbours_at_the_top_Å": "H 1.70, N 1.97, N 2.26", "next_site_eV": 0.94, "neighbours_there_Å": "H 1.70, N 1.97, H 2.17, N 2.71", "guest_moves_Å": 0.9, "film's_largest_move_Å": 3.9}, {"top_eV": 1.74, "top_is": "the highest point of a pull or a band, as no saddle converged", "neighbours_at_the_top_Å": "H 1.71, N 1.94", "next_site_eV": 0.99, "neighbours_there_Å": "H 1.73, H 1.84, N 2.07, H 2.07, N 2.25", "guest_moves_Å": 3.9, "film's_largest_move_Å": 4.7, "lesser_sites_passed": 1}, {"top_eV": 3.18, "neighbours_at_the_top_Å": "H 1.73, H 1.92, N 2.18, N 2.22", "next_site_eV": 2.05, "neighbours_there_Å": "H 1.71, H 1.96, H 2.19, N 2.20, N 2.26, N 2.44", "guest_moves_Å": 5.6, "film's_largest_move_Å": 3.7, "lesser_sites_passed": 3}, {"top_eV": 2.59, "neighbours_at_the_top_Å": "H 1.70, H 2.07, N 2.16, H 2.28, H 2.34", "next_site_eV": 2.11, "neighbours_there_Å": "H 1.68, H 1.87, H 2.02, H 2.12, N 2.20, H 2.41, Si 2.59", "guest_moves_Å": 2.3, "film's_largest_move_Å": 1.0, "lesser_sites_passed": 1}], "film's_bonds_changed_at_the_end": {"broken": {"Si–H": 2}, "made": {"Si–N": 1, "Si–H": 1}}, "lasting_change_in_the_film_eV": -2.34}}, "cell 2": {"search": "23 paths that a learned potential proposed, 687 pulls (121 of them drawing together atoms of the film that had lost a bond) and 25 bands met 448 sites and 114 converged saddles, in 40,820 force calls, of which the last 7,600 gained little or nothing. It had gone on from a lower site that was found after it first ended.", "barrier_eV": {"r²SCAN": 3.69, "r²SCAN+rVV10": 3.69, "PBEsol": 3.45, "HSE06": 3.67, "DD-PBE0": 3.73}, "r²SCAN": {"lowest_site": {"film's_bonds_changed": {"broken": {"Si–N": 1, "N–H": 1, "C–H": 1}, "made": {"Si–H": 1, "C–H": 1}}, "neighbours_Å": "H 2.00, N 2.03, N 2.12, N 2.18, N 2.20, C 2.60, Si 2.81", "guest's_Bader_charge_e": 1.41, "cell's_moment_μB": 3.0, "guest's_Hirshfeld_moment_μB": 2.44, "highest_filled_level": {"over_the_film's_valence_edge_eV": 1.89, "share_on_the_guest": 0.71}, "film's_strain_energy_eV": 5.51, "atoms_within_3.6_Å_of_the_guest_xyz": "H 0.05 -2.00 0.11; N 0.37 2.00 0.06; N 0.45 0.04 -2.07; N 2.15 -0.35 0.04; N -2.12 0.35 -0.47; C -0.47 -2.12 1.09; C -0.87 0.80 2.32; Si 0.62 1.90 1.70; Si 2.10 -0.48 -1.61; H -2.66 -0.50 -0.33; H 0.02 -0.65 -2.67; Si -0.32 -0.99 2.61; Si -2.33 1.25 1.12; H -1.53 -2.32 0.91; H -1.40 -2.06 -1.72; Si 0.17 1.66 -2.68; N 2.22 1.31 2.16; H -0.03 -3.07 1.41; Si 3.24 0.35 1.10; N -1.36 2.31 -2.21; Si 1.25 3.22 -0.65; Si -2.70 1.28 -1.91; H -1.54 3.22 0.11; H 2.19 -1.88 -2.12"}, "highest_top": {"distance_from_the_lowest_site_Å": 5.7, "film's_bonds_changed_since_then": {"broken": {"Si–H": 1}, "made": {"Si–N": 1}}, "neighbours_Å": "H 1.68, H 1.89, H 1.90, H 1.91, H 2.09", "guest's_Bader_charge_e": 1.25, "cell's_moment_μB": 3.0, "guest's_Hirshfeld_moment_μB": 2.58, "highest_filled_level": {"over_the_film's_valence_edge_eV": 0.63, "share_on_the_guest": 0.73}, "lowest_empty_level": {"over_the_film's_valence_edge_eV": 2.2, "share_on_the_guest": 0.62}, "film's_strain_energy_eV": 6.0, "atoms_within_3.6_Å_of_the_guest_xyz": "H 1.27 -0.93 -0.59; H 0.99 0.77 1.41; H -0.75 1.57 -0.76; H -0.63 -1.69 0.64; H 0.89 1.06 -1.57; C 0.22 1.88 -1.24; C -0.43 -1.46 1.71; Si 0.01 0.26 2.49; H 0.42 -2.11 1.96; N -2.63 1.70 0.31; N -1.21 1.47 2.68; Si 0.89 3.22 -0.07; Si -1.82 2.64 1.47"}, "hops": [{"top_eV": 3.36, "neighbours_at_the_top_Å": "N 2.08, C 2.13, N 2.26, Si 2.50, N 2.58, N 2.79", "next_site_eV": 1.49, "neighbours_there_Å": "H 1.86, N 2.03, C 2.07, N 2.23", "guest_moves_Å": 2.8, "film's_largest_move_Å": 3.7, "lesser_sites_passed": 2}, {"top_eV": 2.93, "neighbours_at_the_top_Å": "H 1.76, H 1.81, C 2.12, N 2.39", "next_site_eV": 1.15, "neighbours_there_Å": "H 1.73, N 1.96, H 2.05, N 2.17, H 2.41, N 2.49", "guest_moves_Å": 1.6, "film's_largest_move_Å": 3.4, "lesser_sites_passed": 3}, {"top_eV": 3.69, "neighbours_at_the_top_Å": "H 1.68, H 1.89, H 1.90, H 1.91, H 2.09", "next_site_eV": 1.99, "neighbours_there_Å": "H 1.74, H 1.94, N 2.21, N 2.22, H 2.25, H 2.44", "guest_moves_Å": 4.5, "film's_largest_move_Å": 5.0, "lesser_sites_passed": 1}, {"top_eV": 3.45, "top_is": "the highest point of a pull or a band, as no saddle converged", "neighbours_at_the_top_Å": "H 1.69, H 1.85, H 1.90, H 1.93", "next_site_eV": 1.96, "neighbours_there_Å": "H 1.73, H 1.96, H 2.02, H 2.06, N 2.09, N 2.25, N 2.44", "guest_moves_Å": 3.5, "film's_largest_move_Å": 5.3, "lesser_sites_passed": 4}, {"top_eV": 3.56, "neighbours_at_the_top_Å": "H 1.70, H 1.76, H 1.97, H 1.98, N 2.21, C 2.54", "next_site_eV": 1.73, "neighbours_there_Å": "H 1.78, N 2.21, C 2.22, N 2.33", "guest_moves_Å": 4.0, "film's_largest_move_Å": 3.8, "lesser_sites_passed": 4}, {"top_eV": 3.26, "neighbours_at_the_top_Å": "H 1.70, H 1.93, C 2.01, H 2.10, H 2.13", "next_site_eV": 2.97, "neighbours_there_Å": "H 1.71, C 2.07, H 2.11, H 2.32", "guest_moves_Å": 3.4, "film's_largest_move_Å": 5.5}], "film's_bonds_changed_at_the_end": {"broken": {"Si–H": 3, "C–H": 1}, "made": {"Si–N": 1, "Si–H": 2, "N–H": 1}}, "lasting_change_in_the_film_eV": -2.54}}, "cell 3": {"search": "6 paths that a learned potential proposed, 252 pulls (34 of them drawing together atoms of the film that had lost a bond) and 10 bands met 184 sites and 32 converged saddles, in 15,787 force calls, of which the last 3,801 gained little or nothing.", "barrier_eV": {"r²SCAN": 2.6, "r²SCAN+rVV10": 2.59, "PBEsol": 2.08, "HSE06": 2.76, "DD-PBE0": 2.85}, "r²SCAN": {"lowest_site": {"film's_bonds_changed": {"broken": {"N–H": 1}}, "neighbours_Å": "H 1.71, H 1.95, N 2.04, N 2.26", "guest's_Bader_charge_e": 1.3, "cell's_moment_μB": 3.0, "guest's_Hirshfeld_moment_μB": 2.66, "highest_filled_level": {"over_the_film's_valence_edge_eV": 1.99, "share_on_the_guest": 0.72}, "lowest_empty_level": {"over_the_film's_valence_edge_eV": 3.31, "share_on_the_guest": 0.65}, "film's_strain_energy_eV": 5.32, "atoms_within_3.6_Å_of_the_guest_xyz": "H -0.91 0.43 -1.38; H -0.64 -1.80 0.38; N -0.69 0.08 1.92; N 1.92 -0.33 -1.14; Si -0.76 -1.61 1.93; H 2.34 0.24 1.71; H 1.76 2.19 0.79; Si 1.94 0.62 -2.61; C 3.00 -0.56 1.36; H -0.87 -1.68 -2.77; Si 2.39 -2.03 -1.44; H -3.34 0.62 0.75; Si 2.19 -2.25 1.53; N 1.89 -2.97 -0.09; Si 3.54 -0.17 -0.35; Si -0.72 0.92 3.40"}, "highest_top": {"distance_from_the_lowest_site_Å": 2.9, "film's_bonds_changed_since_then": {"broken": {"C–H": 1}, "made": {"N–H": 1}}, "neighbours_Å": "H 1.68, H 1.71, H 1.85, C 1.99", "guest's_Bader_charge_e": 1.27, "cell's_moment_μB": 3.0, "guest's_Hirshfeld_moment_μB": 2.36, "highest_filled_level": {"over_the_film's_valence_edge_eV": 1.61, "share_on_the_guest": 0.61}, "film's_strain_energy_eV": 6.03, "atoms_within_3.6_Å_of_the_guest_xyz": "H -1.58 0.03 -0.57; H -0.03 -0.34 1.67; H -0.33 -1.82 -0.09; C 0.55 1.71 -0.86; C 0.74 -2.20 -0.07; H 1.22 -2.00 0.88; H 1.27 2.21 -0.22; Si -0.33 0.97 2.45; H -0.21 2.42 -1.15; H -2.59 -1.04 0.01; Si 1.37 1.10 -2.38; Si 1.56 -1.84 -1.73; H 1.82 -1.08 2.14; H -2.38 1.48 1.24; H 2.46 1.57 1.07; N 2.39 -0.35 -2.05; N 0.05 -1.99 -2.59; C -2.19 1.02 2.21; H -1.77 1.80 -2.09; N -3.05 -1.56 0.77; N 0.17 0.55 -3.48"}, "hops": [{"top_eV": 1.26, "neighbours_at_the_top_Å": "H 1.71, H 1.72, H 2.06, N 2.09, N 2.23", "next_site_eV": 0.61, "neighbours_there_Å": "H 1.96, H 2.02, N 2.13, N 2.20, C 2.25", "guest_moves_Å": 1.3, "film's_largest_move_Å": 2.7, "lesser_sites_passed": 1}, {"top_eV": 2.6, "neighbours_at_the_top_Å": "H 1.68, H 1.71, H 1.85, C 1.99", "next_site_eV": 0.71, "neighbours_there_Å": "H 1.87, H 1.96, C 2.11, H 2.17, H 2.33, Si 2.44, N 2.84", "guest_moves_Å": 3.2, "film's_largest_move_Å": 5.3, "lesser_sites_passed": 3}, {"top_eV": 2.19, "neighbours_at_the_top_Å": "H 1.74, H 1.81, H 1.90, H 1.95, H 2.00, Si 2.35", "next_site_eV": 1.06, "neighbours_there_Å": "H 1.72, H 1.84, H 1.91, H 1.95, Si 2.48", "guest_moves_Å": 0.5, "film's_largest_move_Å": 5.1}, {"top_eV": 1.35, "neighbours_at_the_top_Å": "H 1.70, H 2.01, H 2.18, H 2.24, N 2.43, Si 2.52", "next_site_eV": 1.16, "neighbours_there_Å": "H 1.71, H 2.01, N 2.26, N 2.48, Si 2.51, Si 2.75", "guest_moves_Å": 1.5, "film's_largest_move_Å": 1.4, "lesser_sites_passed": 1}, {"top_eV": 1.97, "neighbours_at_the_top_Å": "H 1.74, H 1.85, N 2.16, H 2.22, N 2.25, H 2.33", "next_site_eV": 0.49, "neighbours_there_Å": "H 1.76, H 1.87, N 2.15, N 2.16, H 2.29", "guest_moves_Å": 2.3, "film's_largest_move_Å": 2.4, "lesser_sites_passed": 2}, {"top_eV": 2.19, "neighbours_at_the_top_Å": "H 1.69, H 1.80, H 1.96, N 2.24", "next_site_eV": 1.65, "neighbours_there_Å": "H 1.73, H 1.98, H 2.13, N 2.25, N 2.26", "guest_moves_Å": 3.4, "film's_largest_move_Å": 3.8, "lesser_sites_passed": 1}], "film's_bonds_changed_at_the_end": {"broken": {"Si–H": 1, "N–H": 1}, "made": {"Si–H": 1, "N–H": 1}}, "lasting_change_in_the_film_eV": 3.12}}, "cell 4": {"search": "21 paths that a learned potential proposed, 531 pulls (51 of them drawing together atoms of the film that had lost a bond) and 20 bands met 288 sites and 100 converged saddles, in 29,783 force calls, of which the last 4,473 gained little or nothing. It had gone on from a lower site that was found after it first ended.", "barrier_eV": {"r²SCAN": 2.68, "r²SCAN+rVV10": 2.67, "PBEsol": 2.84, "HSE06": 2.7, "DD-PBE0": 2.7}, "r²SCAN": {"lowest_site": {"film's_bonds_changed": {"broken": {"Si–C": 1, "Si–N": 1, "Si–H": 1, "N–H": 1, "C–H": 1}, "made": {"Si–H": 2, "Si–N": 1, "C–H": 1}}, "neighbours_Å": "H 1.75, H 1.87, H 1.91, N 2.03, H 2.16, C 2.27", "guest's_Bader_charge_e": 1.27, "cell's_moment_μB": 3.0, "guest's_Hirshfeld_moment_μB": 2.45, "highest_filled_level": {"over_the_film's_valence_edge_eV": 1.23, "share_on_the_guest": 0.55}, "lowest_empty_level": {"over_the_film's_valence_edge_eV": 3.54, "share_on_the_guest": 0.53}, "film's_strain_energy_eV": 3.57, "atoms_within_3.6_Å_of_the_guest_xyz": "H -1.50 0.90 -0.17; H 1.72 -0.75 -0.05; H -0.37 -0.87 -1.66; N 0.03 1.00 1.76; H 0.48 1.88 -0.94; C -1.47 -1.59 0.70; Si -2.39 0.00 0.80; Si -1.39 -1.96 -1.12; Si 2.26 -1.06 1.36; C 0.87 2.79 -0.41; Si 0.13 2.67 1.37; C 1.01 -1.43 2.61; H -1.52 1.10 -2.58; Si -0.42 -2.51 1.96; Si 0.36 0.16 3.22; H 1.84 -1.40 -2.58; H 2.32 0.96 -2.48"}, "highest_top": {"distance_from_the_lowest_site_Å": 3.3, "film's_bonds_changed_since_then": {"broken": {"Si–N": 1}, "made": {"Si–N": 1}}, "neighbours_Å": "H 1.78, H 1.89, H 2.22, H 2.25, N 2.29, N 2.59", "guest's_Bader_charge_e": 1.34, "cell's_moment_μB": 3.0, "guest's_Hirshfeld_moment_μB": 2.67, "lowest_empty_level": {"over_the_film's_valence_edge_eV": 1.66, "share_on_the_guest": 0.74}, "film's_strain_energy_eV": 3.71, "atoms_within_3.6_Å_of_the_guest_xyz": "H 1.53 -0.72 0.57; H -1.41 -1.04 0.71; H -1.29 0.53 -1.73; H 0.68 -1.80 -1.18; N 0.76 2.12 0.40; H -1.15 -1.81 -1.37; N 0.11 -0.17 2.59; C -0.83 1.52 -1.95; H 1.54 2.14 -0.28; Si 1.78 -0.36 2.05; Si -0.91 -1.49 2.14; C -0.18 -2.08 -1.82; Si -0.72 2.65 -0.40; H 0.11 1.33 -2.47; H -2.81 1.47 -0.05; H 0.57 -3.00 0.99; H -0.07 -1.60 -2.79; C -2.42 2.41 0.38; Si 1.37 2.62 2.03"}, "hops": [{"top_eV": 1.15, "top_is": "the highest point of a pull or a band, as no saddle converged", "neighbours_at_the_top_Å": "H 1.80, H 1.89, H 1.90, N 2.04, C 2.14, H 2.38, C 2.84", "next_site_eV": 0.75, "neighbours_there_Å": "H 1.83, H 1.86, H 1.90, H 2.08, N 2.15, C 2.29", "guest_moves_Å": 0.2, "film's_largest_move_Å": 0.7}, {"top_eV": 1.99, "top_is": "the highest point of a pull or a band, as no saddle converged", "neighbours_at_the_top_Å": "H 1.77, H 1.93, N 2.18, H 2.20, N 2.35, C 2.41", "next_site_eV": 1.05, "neighbours_there_Å": "H 2.00, N 2.05, N 2.24, N 2.28, C 2.31, N 2.45, Si 2.61", "guest_moves_Å": 2.6, "film's_largest_move_Å": 0.9}, {"top_eV": 1.66, "top_is": "the highest point of a pull or a band, as no saddle converged", "neighbours_at_the_top_Å": "H 1.85, N 2.02, H 2.11, N 2.29, C 2.49, Si 2.55", "next_site_eV": 1.4, "neighbours_there_Å": "H 1.87, H 1.91, N 2.03, N 2.19, H 2.34, Si 2.55", "guest_moves_Å": 1.3, "film's_largest_move_Å": 0.7}, {"top_eV": 2.68, "neighbours_at_the_top_Å": "H 1.78, H 1.89, H 2.22, H 2.25, N 2.29, N 2.59", "next_site_eV": 0.76, "neighbours_there_Å": "H 1.80, N 1.98, N 2.21, H 2.25", "guest_moves_Å": 2.5, "film's_largest_move_Å": 1.0}, {"top_eV": 2.51, "top_is": "the highest point of a pull or a band, as no saddle converged", "neighbours_at_the_top_Å": "H 1.87, N 1.94, H 2.03, C 2.30, N 2.67", "next_site_eV": 1.47, "neighbours_there_Å": "H 1.76, N 2.13, N 2.20, C 2.33, C 2.34, N 2.39, Si 2.41, Si 2.52", "guest_moves_Å": 4.1, "film's_largest_move_Å": 1.6, "lesser_sites_passed": 2}, {"top_eV": 2.28, "neighbours_at_the_top_Å": "H 1.69, H 1.84, C 2.25, C 2.26, H 2.26, Si 2.45", "next_site_eV": 2.14, "neighbours_there_Å": "H 1.78, H 1.82, C 2.23, C 2.27, H 2.34, H 2.42, Si 2.59", "guest_moves_Å": 2.3, "film's_largest_move_Å": 1.1, "lesser_sites_passed": 1}], "film's_bonds_changed_at_the_end": {"broken": {"Si–N": 1}, "made": {"Si–N": 1}}, "lasting_change_in_the_film_eV": 0.0}}}, "doubts": ["Some of these results are doubtful; see the notes after them."], "notes_on_the_results": {"doubts": ["In cell 3 the guest leaves the film damaged, so a lower way probably exists, which may be a collective one."]}, "run_times": ["further relaxations at one charge, in r²SCAN at the searches' cutoff, in our DFT code, 4 runs (141 atoms): 183 to 206 s each on one H100.", "a stretch of the search for hops, in r²SCAN at the searches' cutoff, in our DFT code, 14 runs (141 atoms): 65 to 4,226 s each on one H100.", "searches for saddles and their ends with a learned potential, and not DFT, 12 runs (141 atoms): 346 to 1,045 s each on one shared H100.", "saddles from proposed paths, in r²SCAN at the searches' cutoff, in our DFT code, 6 runs (141 atoms): 540 to 1,278 s each on one H100.", "bands that could complete a lower chain, in r²SCAN at the searches' cutoff, in our DFT code, 5 runs (141 atoms): 50 to 142 s each on one H100.", "single points in r²SCAN, with the search for lower states, in our DFT code, 18 runs (140 to 141 atoms): 56 to 997 s each on 8 vCPUs (AMD EPYC, AMD EPYC 9755).", "single points in r²SCAN, then r²SCAN+rVV10, then PBEsol, with the search for lower states, in our DFT code, 10 runs (141 atoms): 167 to 329 s each on 8 vCPUs (AMD EPYC, AMD EPYC 9755).", "single points in HSE06, then DD-PBE0, with the search for lower states, in our DFT code, 10 runs (141 atoms): 28 to 50 s each on one H100.", "relaxations of the film with the guest taken out, in r²SCAN at the searches' cutoff, in our DFT code, 6 runs (140 atoms): 193 to 709 s each on 4 vCPUs (AMD EPYC, AMD EPYC 9755, Intel Xeon)."]}